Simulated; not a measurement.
{"formula": "CeRhAs", "space_group": "Pnma", "property": "relaxed structure and ground state", "method": {"name": "LDA", "program": "dft", "in_general": "The crystal is relaxed with density functional theory in a plane-wave PAW code, using LDA, the local density approximation, with spin. DFT starts from a learned potential's guess (PET-MAD or PET-OMat) where that lies near the starting structure, and from the starting structure too where the guess goes far. A few collinear magnetic orders are tried wherever a moment survives, and the relaxation keeps the starting symmetry unless such an order lowers it. All this is at 0 K, for perfectly ordered crystals, without zero-point energy, spin–orbit coupling, a Hubbard U or long-range dispersion forces.", "caveats": ["Its PAW files were made for PBE, and in tests two programs' LDA formation energies typically differed by 0.01 eV per atom, and by 0.02 in oxides."]}, "notes": ["Ce's 4f electrons are in the valence. Functionals often place such levels poorly, and we haven't tested LDA on them."], "values": {"volume_Å3_per_atom": 18.85, "density_g_per_cm3": 9.34, "formation_energy_eV_per_atom": -1.104, "band_gap_eV": 0.0, "magnetic_order": "none"}, "structure": {"cell": {"a": 7.295, "b": 4.31, "c": 7.195}, "sites": [["Ce", "4c", -0.0109, 0.25, 0.2218], ["Rh", "4c", 0.2434, 0.25, 0.5709], ["As", "4c", 0.2917, 0.25, 0.91]], "relaxed_in": "LDA", "starting_structure": "a measured one from the Crystallography Open Database", "before_relaxation": {"space_group": "Pnma", "cell": {"a": 7.535, "b": 4.308, "c": 7.365}, "sites": [["Ce", "4c", 0.0018, 0.25, 0.2278], ["Rh", "4c", 0.2212, 0.25, 0.5758], ["As", "4c", 0.2639, 0.25, 0.9125]]}}, "measured": ["Measured at an unlisted temperature: a = 7.535 Å, b = 4.308 Å and c = 7.365 Å (Journal of Alloys and Compounds 313, 5, 2000; COD 1521878). The relaxed volume is 5.4% smaller. In the measured cell, the relaxed fractional coordinates put every atom within 0.21 Å of its measured place. One As atom's nearest Ce in the measured crystal lies at 3.05 Å, and in the relaxed one those two lie 3.15 Å apart. Either the calculation or the measurement may be at fault, since published coordinates are often much less sure than the cell."], "notes_on_the_results": {"notes": ["Relaxed CeRhAs: space group Pnma, 12 atoms in the primitive cell, 18.85 Å³ per atom, 9.34 g/cm³", "Neighbours: Ce has 6 Rh (1 at 2.77, 2 at 3.10 and 3 at 3.12 Å), 6 As at 3.01 to 3.15 Å and 2 Ce at 3.67 Å. Rh has 4 As (2 at 2.46, 1 at 2.47 and 1 at 3.30 Å) and 6 Ce (1 at 2.77, 2 at 3.10 and 3 at 3.12 Å). As has 4 Rh (2 at 2.46, 1 at 2.47 and 1 at 3.30 Å) and 6 Ce at 3.01 to 3.15 Å.", "DFT ends in this structure both from the starting structure and from a learned potential's guess.", "Formation energy: −1.104 eV per atom, from fcc Ce (space group Fm-3m), fcc Rh (space group Fm-3m) and grey As (space group R-3m).", "Magnetism: no moments. No lower state came from starting with parallel spins.", "Band gap (LDA): none, or under 0.05 eV, as the valence and conduction bands touch or nearly do. The density of states at the Fermi level, averaged over about 0.1 eV, is 0.20 per eV per atom."]}, "run_times": {"this_calculation": ["LDA single point, 6 runs (12 atoms): from 19 s (160 k-points, light settings) to 2.2 min (160 k-points, spin-polarised, light settings) on 4 vCPUs, summing to 8.3 min.", "LDA relaxation (12 atoms, 168 k-points, 10 steps): 40 s on 16 vCPUs (AMD EPYC).", "LDA relaxation (12 atoms, 60 k-points, 10 steps): 1.9 min on 4 vCPUs (Intel Xeon).", "LDA single point with band energies, 2 runs (12 atoms, 192 k-points): 13 s (bands at 198 k-points) and 31 s (bands at 570 k-points) on 16 vCPUs (AMD EPYC).", "LDA single point with band energies, 2 runs (12 atoms, 192 k-points): 21 s (bands at 6 k-points) and 24 s (bands at 22 k-points) on 4 vCPUs (AMD EPYC).", "Together these used 66 vCPU-minutes."]}}